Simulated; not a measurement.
{"material": "amorphous SiO₂/largely crystalline HfO₂ with an oxide layer of 50% In and 50% Th", "family": "dipole layers between amorphous silica and largely crystalline hafnia", "design": {"dopant": "Th", "codopant": "In", "share": 50}, "added_cations_1e14_per_cm2": {"In": 3.63, "Th": 3.63}, "method": "Learned potentials made this structure. NEP89 quenched the two films, and PET-MAD relaxed them, and then, with every mass set to 25 u, melted the middle of the stack at 5000 K, held it at 3200 K for 4.5 ps, cooled it to 1400 K in 9 ps and then to 100 K, and relaxed it. r²SCAN at 500 eV (PAW, Γ point, dipole correction) then relaxed it for up to 12 steps, towards 0.12 eV/Å. Atoms tagged 0 stayed where the potentials put them, and those tagged 2 moved as one body. The undoped stacks' and crystalline oxides' values were calculated beforehand in the DFT code, with the same PAW files. A threshold shift is the vacuum step of a blank, which is the same stack with a layer of HfO₂, less this stack's.", "check_against_measurements": "This method missed its check: for six elements, differences between mean shifts were 0.32 V off, where 0.25 was allowed and predicting no change gives 0.44. That supports a large change's direction, and not its size. The other quantities are unchecked. No measured shift was compared for In. No measured shift was compared for Th.", "limits": "There is no silicon channel, gate metal or fixed charge, and the layer was put at the interface by hand. The potentials have no explicit long-range electrostatics. PET-MAD's energies favour large dipoles more than r²SCAN's do, so it probably exaggerates differences between layers. The slab's free faces can set its gap. The melt's height is fixed by an assumed volume for each oxide, which the added thickness mostly repeats.", "note": "This is one small glass. Its step scatters from glass to glass by 0.6 to 1.2 V, depending on the layer, so only the mean of many is a prediction. A state's shares are as the DFT code divides it among the atoms, and another division would give other shares.", "zero_of_the_shifts": "The blank only adds HfO₂ to HfO₂, which should shift nothing, yet its vacuum step lies 0.26 ± 0.05 V from that of the stack with no layer, for an unknown cause. So the zero of these shifts is unsure by about that much, and those from the blank were mostly more negative than the measured ones. This layer's mean shift is negative from the blank and positive from the stack with no layer, so the calculation doesn't show which way it moves a threshold.", "threshold_shift_of_all_cells_V": {"mean": -0.2, "standard_error": 0.065, "cells": 126, "mean_from_the_stack_with_no_layer": 0.063}, "r2SCAN": {"vacuum_step_hafnia_less_silica_eV": -1.072, "slab_gap_eV": 3.862, "highest_filled_state_shares": {"O": 0.88, "Si": 0.01, "Hf": 0.02, "Th": 0.08, "In": 0.01}, "lowest_empty_state_shares": {"O": 0.58, "Si": 0.02, "Hf": 0.05, "Th": 0.08, "In": 0.27}, "threshold_shift_V": 0.106, "largest_force_left_eV_per_angstrom": 0.957, "dopants": {"In": {"effective_coordination_number": 4.84, "oxygen_bond_angstrom": 2.11, "share_of_its_oxygens_on_Si": 0.29, "share_of_its_oxygens_on_Hf": 0.76}, "Th": {"effective_coordination_number": 5.23, "oxygen_bond_angstrom": 2.291, "share_of_its_oxygens_on_Si": 0.4, "share_of_its_oxygens_on_Hf": 0.5}}, "Si_O_Si_bridges": 42, "oxygens_on_one_Si": 12, "O_O_bonds": 0}, "HSE06_on_that_structure": {"vacuum_step_hafnia_less_silica_eV": -1.139, "slab_gap_eV": 4.923}, "structure_from_the_learned_potentials": {"cell_angstrom": [10.5, 10.5, 29.0], "elements": "O Si Si Si O O O Si O O O O O O O Si O O Si Si O O Si O O Si O O Si O Si O Si O Si O O O Si O O O O O Si Si O O O Si O O O O Si O O Si O O O O O Si O Si O Si Si Si O O O O Hf O O O Hf Hf O Hf O Hf Hf O O Hf O O O O Hf O O O O Hf Hf O O O Hf O O Hf O O O O Hf O Hf Hf O O Hf Hf Hf O O O O O O O O O Hf O O Hf Hf Hf Hf O O O O Hf O O O O O O O Th O O Th O O Th In O O O In O In Th O O O In", "tags": "0001010110010101001110110111000101111000000100001001010101111010110001011212121111122222121211121222222211212221121212112122121111212212112221111111111111111111111111", "positions_angstrom": [[7.743, 0.365, 5.462], [9.655, 6.299, 8.081], [7.18, 1.645, 6.337], [9.697, 8.402, 10.191], [1.966, 5.513, 5.664], [2.629, 3.763, 9.655], [10.245, 7.582, 7.296], [1.916, 9.291, 10.222], [1.282, 0.205, 10.745], [6.762, 8.245, 5.268], [7.498, 1.3, 7.915], [9.26, 3.055, 12.483], [8.402, 5.485, 7.43], [6.434, 9.882, 12.596], [0.429, 5.288, 8.002], [9.539, 1.557, 13.159], [3.124, 0.401, 6.689], [3.268, 7.054, 7.426], [8.377, 4.869, 15.472], [1.88, 4.36, 10.954], [4.994, 4.827, 11.624], [9.973, 4.476, 5.711], [4.191, 6.097, 11.144], [4.452, 7.198, 12.334], [5.882, 6.712, 7.255], [9.52, 3.454, 10.869], [8.647, 8.603, 11.418], [7.154, 10.211, 10.056], [1.796, 0.036, 7.558], [5.55, 1.588, 6.138], [4.544, 6.226, 8.013], [9.753, 9.888, 9.409], [3.195, 3.532, 8.105], [9.218, 7.022, 9.466], [1.887, 2.413, 13.561], [7.876, 5.843, 16.673], [1.456, 3.109, 15.025], [1.057, 1.199, 8.453], [6.973, 10.341, 8.464], [4.412, 6.795, 5.128], [4.245, 4.676, 7.631], [9.366, 8.758, 5.276], [4.045, 2.17, 8.214], [2.558, 5.814, 11.251], [7.913, 9.271, 5.857], [8.308, 4.665, 6.033], [7.144, 5.593, 5.229], [2.264, 9.379, 8.604], [1.913, 3.718, 12.499], [2.872, 6.86, 5.849], [5.365, 10.351, 8.106], [4.598, 6.488, 9.619], [7.734, 9.245, 7.506], [0.777, 8.159, 10.538], [6.051, 6.814, 5.643], [9.863, 2.052, 10.145], [7.751, 3.126, 6.007], [7.676, 9.932, 11.592], [9.853, 5.185, 14.918], [1.036, 5.577, 18.087], [7.174, 4.939, 14.36], [1.903, 3.441, 7.093], [8.126, 4.069, 10.466], [0.908, 4.65, 6.57], [0.276, 4.475, 10.741], [3.4, 8.396, 12.655], [0.64, 10.018, 6.587], [0.274, 8.526, 6.096], [4.538, 0.976, 7.256], [0.149, 0.743, 9.707], [1.712, 7.989, 5.458], [9.09, 1.494, 14.69], [9.407, 1.33, 17.923], [2.293, 5.691, 22.05], [10.324, 2.115, 19.654], [10.266, 2.196, 21.844], [1.582, 0.392, 16.141], [2.294, 9.192, 22.053], [4.983, 2.191, 19.62], [4.72, 5.771, 19.705], [3.937, 9.433, 13.799], [10.321, 5.466, 19.72], [3.505, 7.551, 19.668], [3.759, 9.19, 23.451], [6.424, 0.447, 22.349], [7.539, 2.198, 22.051], [5.011, 5.696, 21.867], [6.424, 7.445, 22.349], [0.662, 1.407, 13.145], [5.054, 0.444, 23.823], [3.784, 3.941, 19.426], [7.869, 3.947, 23.868], [10.287, 9.329, 19.745], [6.219, 4.039, 20.148], [1.255, 2.249, 18.016], [7.536, 9.197, 22.054], [3.495, 9.277, 17.223], [3.759, 2.19, 23.451], [9.016, 2.196, 23.432], [10.308, 7.446, 23.798], [7.868, 0.448, 23.866], [10.264, 5.695, 21.844], [3.758, 5.69, 23.449], [5.011, 9.196, 21.868], [0.676, 7.39, 20.07], [2.352, 0.422, 18.198], [2.611, 7.44, 23.867], [1.167, 9.18, 18.275], [2.611, 3.941, 23.867], [5.054, 7.442, 23.824], [1.179, 0.441, 22.332], [6.19, 7.833, 16.142], [2.075, 7.32, 18.098], [1.179, 3.94, 22.329], [3.636, 5.987, 17.685], [2.611, 0.44, 23.872], [7.482, 4.302, 18.399], [9.016, 5.694, 23.431], [5.11, 0.825, 13.278], [9.092, 3.697, 19.381], [10.309, 3.942, 23.8], [8.731, 8.998, 18.558], [10.306, 0.445, 23.799], [5.054, 3.944, 23.825], [6.074, 7.428, 20.25], [5.012, 2.197, 21.868], [6.23, 0.514, 20.229], [6.52, 2.212, 13.986], [4.801, 9.125, 19.853], [3.246, 5.187, 15.14], [2.294, 2.189, 22.053], [7.68, 0.36, 18.655], [1.178, 7.442, 22.329], [9.015, 9.195, 23.431], [6.543, 2.118, 15.978], [7.538, 5.696, 22.052], [0.944, 3.849, 20.274], [1.106, 0.466, 20.078], [7.869, 7.445, 23.866], [6.424, 3.946, 22.35], [10.264, 9.195, 21.844], [3.718, 0.317, 19.752], [9.047, 0.504, 20.184], [6.135, 9.298, 18.383], [8.505, 6.056, 19.162], [8.206, 3.472, 16.391], [6.019, 5.781, 18.196], [1.398, 5.788, 14.318], [6.638, 2.288, 18.321], [3.182, 9.037, 11.179], [6.689, 3.618, 12.178], [3.27, 1.672, 13.442], [3.875, 1.851, 17.857], [5.393, 5.862, 15.806], [2.349, 9.221, 15.293], [1.65, 7.377, 16.038], [8.744, 0.551, 12.17], [5.516, 1.921, 11.671], [5.441, 9.681, 16.405], [4.992, 0.857, 15.381], [7.36, 7.498, 18.153], [2.87, 3.811, 17.281], [7.248, 0.367, 16.636], [5.282, 3.723, 16.452], [2.045, 7.86, 13.41], [10.46, 1.717, 16.182]]}, "structure_after_r2SCAN": {"cell_angstrom": [10.5, 10.5, 29.0], "elements": "O Si Si Si O O O Si O O O O O O O Si O O Si Si O O Si O O Si O O Si O Si O Si O Si O O O Si O O O O O Si Si O O O Si O O O O Si O O Si O O O O O Si O Si O Si Si Si O O O O Hf O O O Hf Hf O Hf O Hf Hf O O Hf O O O O Hf O O O O Hf Hf O O O Hf O O Hf O O O O Hf O Hf Hf O O Hf Hf Hf O O O O O O O O O Hf O O Hf Hf Hf Hf O O O O Hf O O O O O O O Th O O Th O O Th In O O O In O In Th O O O In", "tags": "0001010110010101001110110111000101111000000100001001010101111010110001011212121111122222121211121222222211212221121212112122121111212212112221111111111111111111111111", "positions_angstrom": [[7.743, 0.365, 5.462], [9.655, 6.299, 8.081], [7.18, 1.645, 6.337], [9.752, 8.359, 10.182], [1.966, 5.513, 5.664], [2.684, 3.772, 9.637], [10.245, 7.582, 7.296], [1.943, 9.267, 10.209], [1.284, 0.163, 10.732], [6.762, 8.245, 5.268], [7.498, 1.3, 7.915], [9.293, 3.013, 12.343], [8.402, 5.485, 7.43], [6.489, 9.752, 12.526], [0.429, 5.288, 8.002], [9.561, 1.542, 13.046], [3.124, 0.401, 6.689], [3.268, 7.054, 7.426], [8.616, 4.948, 15.091], [1.915, 4.315, 10.925], [4.941, 4.742, 11.667], [9.973, 4.476, 5.711], [4.214, 6.03, 11.136], [4.528, 7.174, 12.246], [5.882, 6.712, 7.255], [9.573, 3.426, 10.75], [8.732, 8.553, 11.426], [7.216, 10.145, 10.027], [1.796, 0.036, 7.558], [5.55, 1.588, 6.138], [4.544, 6.226, 8.013], [9.788, 9.822, 9.374], [3.195, 3.532, 8.105], [9.232, 6.989, 9.473], [1.956, 2.266, 13.437], [8.136, 6.263, 15.846], [1.573, 2.922, 14.913], [1.057, 1.199, 8.453], [6.973, 10.341, 8.464], [4.412, 6.795, 5.128], [4.245, 4.676, 7.631], [9.366, 8.758, 5.276], [4.045, 2.17, 8.214], [2.568, 5.77, 11.288], [7.913, 9.271, 5.857], [8.308, 4.665, 6.033], [7.144, 5.593, 5.229], [2.264, 9.379, 8.604], [1.997, 3.574, 12.391], [2.872, 6.86, 5.849], [5.365, 10.351, 8.106], [4.607, 6.448, 9.619], [7.734, 9.245, 7.506], [0.831, 8.107, 10.511], [6.051, 6.814, 5.643], [9.858, 1.993, 10.078], [7.751, 3.126, 6.007], [7.738, 9.856, 11.556], [10.11, 5.119, 14.513], [1.419, 5.16, 17.82], [7.434, 4.747, 13.969], [1.903, 3.441, 7.093], [8.212, 4.051, 10.257], [0.908, 4.65, 6.57], [0.332, 4.438, 10.668], [3.498, 8.384, 12.554], [0.64, 10.018, 6.587], [0.274, 8.526, 6.096], [4.538, 0.976, 7.256], [0.156, 0.685, 9.685], [1.712, 7.989, 5.458], [9.145, 1.53, 14.592], [9.538, 1.221, 17.625], [2.65, 5.29, 21.738], [10.591, 1.76, 19.383], [10.623, 1.794, 21.532], [1.724, 0.103, 15.972], [2.651, 8.79, 21.741], [5.252, 1.79, 19.343], [5.111, 5.447, 19.365], [4.054, 9.422, 13.654], [10.65, 5.054, 19.419], [3.879, 7.22, 19.409], [4.116, 8.789, 23.139], [6.781, 0.046, 22.037], [7.896, 1.797, 21.74], [5.368, 5.295, 21.555], [6.781, 7.044, 22.037], [0.673, 1.337, 13.041], [5.411, 0.043, 23.512], [4.16, 3.595, 19.176], [8.227, 3.546, 23.556], [10.593, 8.938, 19.445], [6.546, 3.662, 19.886], [1.49, 1.913, 17.776], [7.893, 8.795, 21.742], [3.789, 9.118, 17.01], [4.116, 1.788, 23.139], [9.373, 1.794, 23.12], [10.665, 7.044, 23.486], [8.225, 0.047, 23.554], [10.622, 5.293, 21.532], [4.115, 5.289, 23.137], [5.368, 8.794, 21.556], [1.014, 6.982, 19.756], [2.636, 0.093, 17.988], [2.968, 7.038, 23.555], [1.498, 8.802, 18.025], [2.968, 3.539, 23.555], [5.412, 7.04, 23.512], [1.536, 0.039, 22.02], [5.769, 7.546, 15.528], [2.403, 6.946, 17.913], [1.536, 3.539, 22.017], [3.979, 5.625, 17.497], [2.968, 0.038, 23.56], [7.757, 3.834, 18.23], [9.373, 5.293, 23.119], [5.194, 0.746, 13.098], [9.356, 3.335, 19.331], [10.667, 3.541, 23.488], [9.105, 8.659, 18.174], [10.664, 0.044, 23.487], [5.412, 3.542, 23.513], [6.455, 7.056, 19.935], [5.369, 1.796, 21.556], [6.568, 0.064, 19.893], [6.678, 2.102, 13.667], [5.208, 8.771, 19.515], [3.456, 4.821, 14.959], [2.651, 1.788, 21.741], [7.982, -0.019, 18.294], [1.536, 7.04, 22.017], [9.372, 8.793, 23.12], [6.986, 1.902, 15.634], [7.895, 5.294, 21.74], [1.296, 3.454, 19.957], [1.404, 0.095, 19.794], [8.226, 7.044, 23.554], [6.781, 3.545, 22.038], [10.621, 8.794, 21.532], [4.053, -0.047, 19.528], [9.365, 0.1, 19.83], [6.498, 8.847, 17.959], [8.938, 5.6, 18.578], [8.462, 3.641, 16.144], [6.462, 5.421, 17.839], [1.677, 5.645, 14.128], [6.906, 1.885, 18.045], [3.261, 9.027, 11.086], [6.728, 3.505, 11.905], [3.326, 1.525, 13.315], [4.115, 1.528, 17.647], [5.625, 5.516, 15.465], [2.552, 8.964, 15.19], [1.995, 7.081, 15.888], [8.771, 0.507, 12.105], [5.527, 1.802, 11.444], [5.683, 9.461, 16.03], [5.313, 0.772, 15.184], [7.795, 7.126, 17.714], [3.107, 3.491, 17.089], [7.528, 0.051, 16.279], [5.728, 3.416, 16.216], [2.155, 7.836, 13.304], [10.709, 1.509, 15.966]]}, "run_times": ["melt and quench of 2 cells with the learned potential PET-MAD, 64 runs (166 atoms): 2,127 to 7,478 s each on 4 vCPUs (AMD EPYC, Intel Xeon).", "r²SCAN relaxation, 128 runs (166 atoms): 109 to 1,569 s each on 16 vCPUs (AMD EPYC, Intel Xeon).", "HSE06 single point, 4 runs (166 atoms): 486 to 1,029 s each on 16 vCPUs (AMD EPYC, Intel Xeon)."]}